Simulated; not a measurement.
{"formula": "W2CrB2", "space_group": "P4/mbm", "property": "electric field gradients and quadrupole couplings", "method": {"name": "r²SCAN", "program": "dft", "known_error": "In our tests on 74 crystals, none a known magnet or with a U, 83 quadrupole couplings lay typically 10% from the measured ones, but small ones can be far off, and in four salts with nearly degenerate d orbitals Fe's Mössbauer splittings were mostly 1.6 to 3 times too large."}, "notes": ["The gradients are for atoms at rest. Vzz is the tensor's principal value of largest size. A coupling is the size of eQVzz/h, for the isotope's tabulated quadrupole moment Q (Stone, IAEA, INDC(NDS)-0833, 2021).", "Spin–orbit coupling is left out, which can move the gradients at and beside W. In our tests it moved some heavy elements' by next to nothing, and Bi's in Bi₂Se₃ by over half.", "We haven't compared a gradient at W with measurement, so the known error doesn't cover it.", "The remaining notes are on the crystal's structure and ground state.", "r²SCAN can give a metal moments that are too large, or that the real one lacks, and can choose the wrong order."], "caution": "Some of these results are doubtful; see the notes after them.", "structure": {"cell": {"a": 5.812, "c": 3.123}, "sites": [["W", "4g", 0.1768, 0.6768, 0], ["Cr", "2b", 0, 0, 0.5], ["B", "4h", 0.3848, 0.8848, 0.5]], "relaxed_in": "r²SCAN", "starting_structure": "a calculated one, made by putting other elements into a structure from the Materials Project or the Crystallography Open Database and relaxing it with the learned potential PET-OMat"}, "values": {"sites": {"W": {"Vzz_1e21_V_per_m2": -2.13, "asymmetry": 0.74}, "Cr": {"Vzz_1e21_V_per_m2": 1.8, "asymmetry": 0.0, "isotope": "53Cr", "quadrupole_coupling_size_MHz": 6.53, "highest_NQR_line_MHz": 3.27}, "B": {"Vzz_1e21_V_per_m2": 0.28, "asymmetry": 0.62, "Vzz_axis": "at right angles to c (towards a neighbouring B)", "isotope": "11B", "quadrupole_coupling_size_MHz": 0.27, "highest_NQR_line_MHz": 0.144}}}, "ground_state": {"method": "r²SCAN", "program": "dft", "energy_above_hull_meV_per_atom": 0, "magnetic_order": "antiferromagnetic"}, "notes_on_the_results": {"notes": ["By Löwdin's projections, B's p orbital along the axis of Vzz holds 0.86 electrons, and the two across it 0.94 each on average. These counts move charge from anions to cations, so they compare only between sites with like neighbours, and to about 0.03 electron. In our tests an imbalance of under 0.2 electron followed the gradient poorly.", "At W and Cr, a coarser mesh of k-points may change the gradient by up to a quarter, or by 0.04 × 10²¹ V/m² where it is small.", "The gradients are those of the magnetic state, whose order, uneven filling of the orbitals or slight distortion can give a site a gradient or an asymmetry that the structure's symmetry forbids. Where it makes a site's atoms differ, the largest is given. Vzz runs from −2.13 to −1.91 at W. An NQR line leaves out the hyperfine field of that order, which would split it."]}, "run_times": {"this_property": ["r²SCAN single point with electric field gradients, 2 runs (40 atoms, spin-polarised): 52 s (128 k-points) and 64 s (294 k-points) on 16 vCPUs (AMD EPYC).", "r²SCAN single point (40 atoms, 216 k-points, spin-polarised): 2.5 min on 16 vCPUs (AMD EPYC).", "Together these used 71 vCPU-minutes."]}}